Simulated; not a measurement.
{"formula": "Sr2MgH6", "space_group": "P-3m1", "property": "Seebeck coefficient against doping and temperature", "of": {"carriers": "electrons"}, "method": {"name": "Boltzmann equation at a constant relaxation time, on HSE06's bands with spin–orbit coupling, as our own script fitted them to its levels and r²SCAN's", "program": "The DFT code and BoltzTraP2 26.3.1", "known_error": "In our only tests with gaps over 1 eV in r²SCAN, on three oxides and TiCoSb, whose gaps reach 2.2 eV, it fell short of all 14 measured coefficients, typically by a third."}, "notes": ["BoltzTraP2 interpolated the bands from 303 k-points that symmetry leaves distinct, and misses further points near the edges by about 1 meV.", "Each mass is that of one parabolic band with as many electrons and the same conductivity or Seebeck coefficient.", "The values without an axis are for grains of all orientations side by side.", "While one sign of carrier conducts, the coefficient depends on how the relaxation time changes with energy, and not on its length. The second set of values has scattering in proportion to the density of states, which in doped crystals missed measurements by more, nearly always falling short, and sometimes had the wrong sign.", "The highest power factor is sought among the dopings of 10¹⁷ to 10²¹ per cm³ that give the coefficient the carriers' own sign, and leave the Fermi level within 0.5 eV of the gap.", "Doping only moves the Fermi level in the static crystal's bands, which is crude at 10²¹ per cm³. Phonon drag and polarons are left out, and whether the crystal can be so doped or so heated isn't calculated.", "The remaining notes are on the crystal's structure and ground state.", "The gap in r²SCAN is typically 20 to 30% too narrow, by our tests."], "structure": {"cell": {"a": 5.471, "c": 4.187}, "sites": [["Sr", "2d", "1/3", "2/3", 0.2636], ["Mg", "1a", 0, 0, 0], ["H", "6i", 0.1767, 0.8233, 0.7652]], "relaxed_in": "r²SCAN", "starting_structure": "a calculated one from the Materials Project"}, "values": {"net_doping_per_cm3": [1e+18, 1e+19, 1e+20, 1e+21], "seebeck_coefficient_microvolt_per_K": {"300 K": [-544, -348, -163, -46], "600 K": [-636, -438, -245, -87], "900 K": [-688, -490, -295, -120]}, "seebeck_coefficient_with_scattering_by_density_of_states_microvolt_per_K": {"300 K": [-495, -299, -124, -29], "600 K": [-586, -389, -199, -56], "900 K": [-639, -441, -247, -82]}, "seebeck_coefficient_by_axis_microvolt_per_K": {"a": {"300 K": [-544, -348, -163, -46], "600 K": [-636, -438, -245, -88], "900 K": [-689, -491, -296, -122]}, "c": {"300 K": [-545, -348, -163, -46], "600 K": [-635, -438, -244, -83], "900 K": [-686, -488, -292, -114]}}, "conductivity_over_relaxation_time_1e18_per_ohm_m_s": {"300 K": [0.069, 0.69, 6.8, 65], "600 K": [0.067, 0.67, 6.7, 64], "900 K": [0.065, 0.65, 6.5, 62]}, "conductivity_over_relaxation_time_by_axis_1e18_per_ohm_m_s": {"a": {"300 K": [0.076, 0.76, 7.6, 71], "600 K": [0.074, 0.74, 7.4, 70], "900 K": [0.072, 0.72, 7.2, 69]}, "c": {"300 K": [0.055, 0.55, 5.4, 52], "600 K": [0.053, 0.53, 5.3, 50], "900 K": [0.052, 0.52, 5.1, 48]}}, "fermi_level_above_the_conduction_band_bottom_eV": {"300 K": [-0.1, -0.04, 0.04, 0.23], "600 K": [-0.25, -0.13, 0.0, 0.22], "900 K": [-0.43, -0.25, -0.06, 0.21]}, "conductivity_mass_in_electron_masses": {"300 K": [0.41, 0.41, 0.41, 0.44], "600 K": [0.42, 0.42, 0.42, 0.44], "900 K": [0.43, 0.43, 0.43, 0.45]}, "seebeck_mass_in_electron_masses": {"300 K": [1.5, 1.5, 1.5, 1.6], "600 K": [1.5, 1.5, 1.5, 1.5], "900 K": [1.5, 1.5, 1.5, 1.5]}, "highest_power_factor_over_relaxation_time_1e10_W_per_m_K2_s": {"300 K": 19, "600 K": 53, "900 K": 92}, "doping_at_that_power_factor_per_cm3": {"300 K": 2e+20, "600 K": 5e+20, "900 K": 7e+20}, "seebeck_coefficient_at_that_power_factor_microvolt_per_K": {"300 K": -129, "600 K": -132, "900 K": -143}, "gap_of_these_bands_eV": 3.72}, "ground_state": {"method": "r²SCAN", "program": "dft", "energy_above_hull_meV_per_atom": 5, "magnetic_order": "none"}, "notes_on_the_results": {"notes": ["The bands are r²SCAN's, corrected by a fit to HSE06's own levels at 60 k-points. Near the edges the fit misses a point that is left out of it by about 1 meV, on average.", "The bands have a gap of 3.72 eV, against a gap of 3.31 eV in r²SCAN with spin–orbit coupling.", "Within 0.3 eV of their bottom, the conduction bands have minima at a point near k = (0, 0.49, 0.35) (6 valleys) and at Γ (one valley). Here k is in the reciprocal axes of the conventional cell. Valleys with a barrier of under 15 meV between them count as one."]}, "run_times": {"this_property": ["r²SCAN+SOC single point with band energies, 4 runs (9 atoms, 150 k-points): from 6 s (bands at 20 k-points) to 8 s (bands at 119 k-points) on 16 vCPUs (AMD EPYC), summing to 29 s.", "r²SCAN+SOC single point with band energies (9 atoms, 150 k-points, bands at 12 k-points): 11 s on 4 vCPUs (AMD EPYC).", "Gaussian-process model of a hybrid's correction to the bands, 3 runs: 1 to 2 s each on 4 vCPUs (AMD EPYC), summing to 4 s.", "HSE06+SOC single point with band energies, 2 runs (9 atoms, 60 k-points, light settings): 38 s (bands at 20 k-points) and 39 s (bands at 28 k-points) on 16 vCPUs (AMD EPYC).", "BoltzTraP2, band interpolation and Boltzmann transport (9 atoms, 6 bands, 303 irreducible k-points): 7 s on 4 vCPUs (AMD EPYC).", "BoltzTraP2, band interpolation and search for valleys (9 atoms, 6 bands, 303 irreducible k-points): 5 s on 4 vCPUs (AMD EPYC).", "Together these used 30 vCPU-minutes."]}}